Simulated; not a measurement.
{"formula": "FeGa5", "space_group": "I4/mcm", "property": "surface energy and work function", "of": {"face": "(1 0 1)", "terminations": ["Ga, with Fe at 0.25 Å beneath it as cut", "3 Ga, with Ga at 1.07 Å beneath it as cut"]}, "method": {"name": "r²SCAN on a slab", "program": "dft", "known_error": "In our r²SCAN tests on four faces of Fe and Ni, work functions were 0.25 to 1.0 eV too low, and Fe's mean surface energy matched measurement; other magnets' are untested."}, "notes": ["The slab was started in the crystal's magnetic order, and no other was tried at the face.", "The surface stress is rough: in our test on one face of a metal, it went from 0.8 to 1.9 N/m with the mesh and the thickness.", "The moments are sizes, for each element's outermost atoms, however deep those lie. Each is within a sphere whose radius is about 0.4 of its atom's shortest bond, so a change in that bond at the face changes the value by that alone.", "The cut breaks 24.8 Ga–Ga (2.65 to 2.78 Å) and 13.8 Fe–Ga (2.39 to 2.60 Å) bonds per nm², for the two new faces together.", "The slab's two sides differ, so its energy and stress are their means, and any pair of numbers is in the order of the terminations.", "The slab is bare and stoichiometric. A learned potential (PET-OMat) chose its cut and starting positions, from which r²SCAN relaxed it, with its middle held. A reconstruction may have been missed, and no other thickness was tried.", "The remaining notes are on the crystal's structure and ground state.", "r²SCAN puts the magnetic metals Cr, Fe and Co too low in energy beside many of their compounds, so one that has been made can seem unstable, most of all where that element is among its competing phases.", "r²SCAN can give a metal moments that are too large, or that the real one lacks, and can choose the wrong order."], "structure": {"cell": {"a": 6.342, "c": 9.541}, "sites": [["Fe", "4a", 0, 0, 0.25], ["Ga", "4c", 0, 0, 0], ["Ga", "16l", 0.1523, 0.6523, 0.1458]], "relaxed_in": "r²SCAN", "starting_structure": "a guess, made by putting other elements into another crystal's structure, and relaxing or resizing it with learned potentials", "slab": {"atoms": 24, "thickness_A": 10.6, "surface_cell": {"a": 6.34, "b": 6.55, "gamma": 119.0}}}, "values": {"mean_surface_energy_J_per_m2": 1.02, "work_function_eV": [4.11, 4.24], "mean_tensile_surface_stress_averaged_over_directions_N_per_m": 0.2, "outer_atoms_move_out_from_slab_middle_A": [{"Ga": -0.37}, {"Ga": {"least": -0.17, "greatest": -0.07}}], "moment_within_spheres_of_topmost_atoms_μB": [{"Fe": 2.57}, {"Fe": 1.99}], "their_moment_within_spheres_in_the_crystal_μB": [{"Fe": 1.78}, {"Fe": 1.78}]}, "ground_state": {"method": "r²SCAN", "program": "dft", "energy_above_hull_meV_per_atom": 57, "magnetic_order": "ferromagnetic"}, "notes_on_the_results": {"notes": ["Another cut of this face gives 0.99 J/m²."]}, "run_times": {"this_property": ["The learned potential PET-OMat, first guess at the structure, which DFT may not use (12 atoms): 6 s on 4 vCPUs (AMD EPYC).", "The learned potential PET-OMat, screening and relaxations of candidate slabs, 3 runs (at most 96 atoms): from 85 s (1 face) to 6.4 min (12 faces) on 16 vCPUs, summing to 9.5 min.", "r²SCAN relaxation in a fixed cell, 6 runs (spin-polarised, cell with vacuum): from 80 s (24 atoms, 36 k-points, 6 steps) to 18 min (72 atoms, 18 k-points, 15 steps) on 16 vCPUs, summing to 40 min.", "r²SCAN single point, 11 runs (spin-polarised): from 64 s (36 atoms, 81 k-points, cell with vacuum) to 9.2 min (72 atoms, 45 k-points, cell with vacuum) on 16 vCPUs, summing to 42 min.", "Together these used 24 vCPU-hours.", "These runs were for 6 cuts of its faces together."]}}